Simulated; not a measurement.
{"formula": "CuScO2", "space_group": "R-3m", "property": "point defect", "of": {"defect": "interstitial H"}, "method": {"name": "r²SCAN supercell at one k-point, searched from several starting structures in PBEsol, corrected for its size, and set against HSE06's band edges", "program": "VASP 6.6.1, with our DFT code for the band edges and the permittivity, and pydefect 0.10.1 for the correction", "known_error": "Hydrogen's levels were 0.07 eV from measured ones on average in eight semiconductors, though in wide gaps it came out deep where a shallow state is also seen; formation energies were 0.5 eV off for Schottky and Frenkel pairs, nearly all in halides, and a like calculation of neutral oxygen vacancies was 0.8 eV off."}, "notes": ["Charges from +1 to −1 were calculated, in a supercell of 60 atoms whose images lie 9.6 Å apart. There, at one mean-value k-point, away from Γ, VASP relaxed eleven defect structures with PBEsol, and then, with r²SCAN, the best at each charge that the defect held. A relaxation stops, often at its first step in the second functional, once it is predicted to gain under 4 meV more in the first or 8 meV in the second, and that gain is counted. One that runs out of steps may have up to 50 meV left. The size correction (after Kumagai and Oba) uses a static permittivity of 8.0 to 14.8 by axis.", "H₂ and O₂ are taken as no richer than at 1000 K and 1 bar, and all else is at 0 K. Steam and hydrogen's other gaseous compounds are counted only as solids at 0 K, so in a crystal that hydrogen reduces easily the true formation energy is higher.", "Only its likeliest places were calculated, so a lower one may have been missed. Only the nearest neighbours are listed, so longer bonds may be left out. HSE06 often makes so wide a gap too narrow, by a few tenths of an eV or, in the widest, by over 2 eV, so levels may lie further from one edge or both than is given, and one just inside the true gap may be missed. The edges' error also passes into the formation energies of charged states, and of those with a shallow or localised carrier.", "The remaining notes are on the crystal's structure and ground state.", "r²SCAN binds monovalent Cu in oxides too weakly against divalent Cu and the metal, by about 0.1 eV for each Cu atom in our test against measurement. So it makes Cu₂O unstable against CuO and Cu, though the real one is stable.", "r²SCAN puts Cu's and Ag's filled d levels too high, so such a compound's gap is typically 0.8 to 1.5 eV too narrow, and can close."], "values": {"host_band_gap_eV": 3.6, "stable_charges": [1, 0, -1], "transition_levels": [{"charges": "+1/0", "above_valence_band_eV": 1.25, "below_conduction_band_eV": 2.35}, {"charges": "0/-1", "above_valence_band_eV": 2.13, "below_conduction_band_eV": 1.47}], "formation_energy_with_fermi_level_at_valence_band_top_eV": {"+1": 0.44, "0": 1.69, "-1": 3.81}, "formation_energy_with_fermi_level_in_mid_gap_eV": 1.69, "growth_for_these_energies": {"favours_the_defect": "most", "chemical_potentials_from_elements_at_0_K_eV": {"H": -0.85}, "in_equilibrium_with": ["the phases into which the crystal would decompose, in its place", "elemental Cu", "solid ScO(OH) from the Materials Project"]}, "unpaired_electrons": {"+1": 0, "0": 1, "-1": 0}, "capture_of_a_carrier": {"charge_before": -1, "captures": "hole", "zero_phonon_line_eV": 2.13, "relaxation_energy_eV": 0.47, "mean_phonon_energy_meV": 61, "huang_rhys_factor": 7.6, "classical_barrier_to_nonradiative_capture_eV": 1.48, "emission_peak_if_radiative_eV": 1.66, "emission_width_at_300_K_eV": 0.44}}, "structure": {"cell": {"a": 3.216, "c": 17.031}, "sites": [["Cu", "3a", 0, 0, 0], ["Sc", "3b", 0, 0, 0.5], ["O", "6c", 0, 0, 0.107]], "relaxed_in": "r²SCAN", "starting_structure": "a measured one from the Crystallography Open Database"}, "ground_state": {"method": "r²SCAN", "program": "our DFT code", "energy_above_hull_meV_per_atom": 12, "magnetic_order": "none"}, "notes_on_the_results": {"notes": ["Aligned by the mean electrostatic potential, HSE06's valence-band top lies 0.71 eV below r²SCAN's, and its conduction-band bottom 0.38 eV above r²SCAN's, whose gap is 2.51 eV with the supercell's settings. Unless it is said below, a deep level stays put while those edges move, so its depth changes by that edge's shift.", "At a charge of +1, it has 1 O at 0.99 Å. At a charge of 0, with one unpaired electron and 74% of the atoms' spin on three Cu and one H, it has 3 Cu at 1.72 Å. At a charge of −1, it has 3 Cu at 1.74 Å and 1 Sc at 2.22 Å.", "These energies put the crystal 12 meV per atom above its competing phases of other formulas, which is within the functional's error, so it is taken as level with them, which narrows the chemical potentials' range or fixes them. From H₂ gas at 1000 K and 1 bar, whatever else that would form, H⁺ costs 0.30 eV with the Fermi level at the valence-band top.", "At a charge of −1 the defect can capture a hole from the valence-band top, which frees 2.13 eV. The atoms then move, by 2.3 amu^½ Å in mass-weighted distance, and give 0.47 eV to phonons, so the emission peaks at 1.66 eV. Of that relaxation, 0.19 eV is the correction for the cell's size, mostly for the ions' polarisation beyond it. The motion and its forces are only those within the cell. By the forces that set off that motion, the phonons' mean energy is 61 meV, and so the Huang–Rhys factor is 7.6. That makes the band 0.40 eV wide at half its height in the cold, and 0.44 eV at 300 K. The two states' parabolas cross 1.5 eV up, which is the classical barrier to capture without light. Any error in HSE06's gap passes into these energies. Stiff modes rule the phonons' mean energy, so the Huang–Rhys factor is a lower bound. In our tests in GaN, this method's emission peaks were 0.15 to 0.9 eV too low."]}, "run_times": {"this_property": ["Our DFT code, r²SCAN single point (4 atoms, 196 k-points): 3 s on 4 vCPUs (AMD EPYC).", "Our DFT code, HSE06 single point with band energies, 2 runs (4 atoms, 196 k-points): 7 s (bands at 1 k-point) and 23 s (bands at 3 k-points) on 16 vCPUs (AMD EPYC).", "Our DFT code, r²SCAN single point with band energies (4 atoms, 432 k-points, bands at 4 k-points): 3 s on 4 vCPUs (AMD EPYC).", "Our DFT code, r²SCAN DFPT Γ-point phonons, permittivity and Born charges with their ground state (4 atoms, 338 k-points, further k-points of its own for the field's response): 13 s on 4 vCPUs (AMD EPYC).", "pydefect, finite-size charge corrections, 12 runs: 2 to 3 s each on 4 vCPUs, summing to 28 s.", "Its runs, timed or not, include those on the perfect crystal, and any on an element, but not those behind its hull of competing phases."]}}